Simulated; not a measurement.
{"formula": "K2PaUSe4", "space_group": "P2/m", "property": "orbital make-up of the electronic states", "method": {"name": "r²SCAN+rVV10, with Löwdin's projections of the states", "program": "our DFT code", "known_error": "In our tests on 61 crystals, our DFT code and VASP agreed within 0.05 eV on a centre and 1 point on a share nine times in ten, but another choice of orbitals often changes a share by 10 to 60% of itself, and typically moves a centre by 0.1 eV, or by 0.3 for an early metal's d and 0.7 for a metal's p."}, "notes": ["Our DFT code projects the states on free atoms' orbitals, made orthogonal by Löwdin's method, and our own script averages over energy, so counts and shares are approximate.", "A shell's centre is the mean energy of the middle 80% of its filled states, over all its element's atoms, and its marks are the means around their 10% and 90% points. Its count includes its share of the bonds, so a formally empty shell has one too.", "Energies are from the Fermi level, and states are counted down to −12 eV, or −17 for K 3p, Pa 6d, U 6d and Se 4p. A shell may have gaps between its marks, so its centre is a mean and needn't be a level. Weight in a distant band can pull a mark far out, and the centre too.", "In reality the 5f states of Pa and U are much changed by spin–orbit coupling and by correlation, which are left out, so their figures are only a rough guide.", "Densities of states are of both spins, and are converged to about 5%, except beside narrow peaks and in dips. Those at the Fermi level are averaged over about 0.1 eV, so beside a steep edge they take in its tail.", "The empty d shell of K isn't projected on, though those of Ca, Sr and Ba are. So the other atoms' figures take in part of that weight, and can read up to about a fifth higher than they would beside one of those three.", "The rest of the states lies in shells that aren't named, such as most elements' outer s, or in no orbital, as between the atoms. Most metals' empty p shells aren't projected on, so their neighbours' counts and shares take in part of that weight.", "The d shells of Pa and U are wide enough to take in part of the neighbours' states, so their weight in the filled states and at the Fermi level can be too high.", "These states are calculated without spin–orbit coupling, which would split Se 4p.", "The remaining notes are on the crystal's structure and ground state.", "Few compounds of Pa have been made, so a missing competing phase is likelier than usual.", "A partly filled 5f shell has several states in r²SCAN, and a calculation can end in one that is up to 0.1 eV per atom above the lowest, with another gap and another ranking of the magnetic orders.", "The ground state's moments on protactinium and uranium are the spins alone, without the orbital moments that spin–orbit coupling brings. The real moments on protactinium and uranium, and their order, may be quite different, or they may vanish.", "r²SCAN puts the filled 5f levels of protactinium and uranium too high and the empty ones too low, which can close a gap.", "r²SCAN+rVV10 can give a metal moments that are too large, or that the real one lacks, and can choose the wrong order."], "caution": "The crystal's structure or ground state is in some doubt; see the notes after the results.", "structure": {"cell": {"a": 7.284, "b": 4.159, "c": 8.077, "beta": 107.07}, "sites": [["K", "1a", 0, 0, 0], ["K", "1e", 0.5, 0.5, 0], ["Pa", "1f", 0, 0.5, 0.5], ["U", "1g", 0.5, 0, 0.5], ["Se", "2m", 0.237, 0, 0.7161], ["Se", "2n", 0.2572, 0.5, 0.2838]], "relaxed_in": "r²SCAN+rVV10", "starting_structure": "a calculated one from the Alexandria database"}, "values": {"filled_shells": {"K 3p": {"electrons_per_atom": 6.0, "centre_eV": -15.26, "lower_mark_eV": -15.4, "upper_mark_eV": -15.0}, "Pa 6d": {"electrons_per_atom": 2.5, "centre_eV": null, "lower_mark_eV": null, "upper_mark_eV": -0.5}, "Pa 5f": {"electrons_per_atom": 1.8, "centre_eV": -1.02, "lower_mark_eV": -3.5, "upper_mark_eV": -0.1}, "U 6d": {"electrons_per_atom": 2.2, "centre_eV": null, "lower_mark_eV": null, "upper_mark_eV": -0.7}, "U 5f": {"electrons_per_atom": 3.1, "centre_eV": -0.87, "lower_mark_eV": -2.7, "upper_mark_eV": -0.5}, "Se 4p": {"electrons_per_atom": 4.6, "centre_eV": -3.78, "lower_mark_eV": -4.9, "upper_mark_eV": -3.0}}, "states_at_the_fermi_level_per_eV_per_atom": 0.35, "mean_states_per_eV_per_atom_in_ranges_from_the_fermi_level": {"−1.5 to 0 eV": 0.42, "−0.3 to 0 eV": 0.49, "0 to 0.3 eV": 0.36, "0 to 1.5 eV": 1.28}, "shares_at_the_fermi_level_percent": {"Pa 5f": 51, "U 6d": 19, "Pa 6d": 10, "U 5f": 9, "Se 4p": 6, "the rest": 5}, "states_at_the_fermi_level_per_eV_per_atom_of_its_element": {"Pa 6d": 0.29, "Pa 5f": 1.45, "U 6d": 0.54, "U 5f": 0.24, "Se 4p": 0.04}}, "ground_state": {"method": "r²SCAN+rVV10", "program": "our DFT code", "energy_above_hull_meV_per_atom": 14, "magnetic_order": "antiferromagnetic", "kind_of_order_is_decided_in_this_method": false}, "notes_on_the_results": {"notes": ["Part of Pa 6d lies far down, among the s bands, which pull its lower mark down to −12.6 eV, and can pull its centre too, which comes out at −4.52 eV, so neither is given as a value.", "Part of U 6d lies far down, among the s bands, which pull its lower mark down to −12.7 eV, and can pull its centre too, which comes out at −4.54 eV, so neither is given as a value.", "Within 1.5 eV of the Fermi level the density of states, per eV and atom and averaged over about 0.1 eV, is highest (2.64) at the upper end of that range. Unaveraged, it is under 0.002, as in a gap or a very light band, from about −2.62 to −0.97 eV.", "The remaining notes are on the crystal's structure and ground state.", "The magnetic order is undecided, since the lowest states are too close to rank with confidence."]}, "run_times": {"this_property": ["Our DFT code, r²SCAN+rVV10 single point with density of states (16 atoms, 135 k-points, 720-point k-mesh for the density of states, spin-polarised): 4.3 min on 16 vCPUs (Intel Xeon)."]}}